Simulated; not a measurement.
{"formula": "RbMoO3(IO3)", "space_group": "Pna2_1", "property": "spin–orbit splittings at the band edges", "method": {"name": "r²SCAN with spin–orbit coupling", "program": "dft", "known_error": "In our tests on 11 semiconductors with no atom heavier than tellurium, r²SCAN's split-off energies were typically 5% under the measured ones (in Carrier and Wei, arXiv:cond-mat/0403409), while its gaps are usually too narrow, and its spin splittings have had only one test against measurement (Sakano et al., arXiv:1205.3005)."}, "notes": ["The bands, and so the gap, were made self-consistent with spin–orbit coupling, with no atom moved.", "Coordinates of k are in the reciprocal axes of the conventional cell.", "The remaining notes are on the crystal's structure and ground state.", "The gap in r²SCAN is typically 20 to 30% too narrow, by our tests."], "structure": {"cell": {"a": 7.744, "b": 10.315, "c": 7.38}, "sites": [["Rb", "4a", 0.0198, 0.1193, 0], ["Mo", "4a", 0.0073, 0.4697, 0.2326], ["I", "4a", 0.2219, 0.7407, 0.0678], ["O", "4a", 0.0611, 0.5183, 0.9744], ["O", "4a", 0.0717, 0.1556, 0.5623], ["O", "4a", 0.1319, 0.6516, 0.6687], ["O", "4a", 0.1359, 0.6596, 0.2705], ["O", "4a", 0.2016, 0.3916, 0.2653], ["O", "4a", 0.2193, 0.39, 0.684]], "relaxed_in": "r²SCAN", "starting_structure": "a measured one from the Crystallography Open Database"}, "values": {"r²SCAN_gap_without_the_coupling_eV": 2.83, "r²SCAN_gap_with_the_coupling_eV": 2.83, "valence_top_at": "near k = (0, 0.25, 0)", "conduction_bottom_at": "near k = (0, 0.08, 0)", "valence_spin_splitting_meV": 6, "conduction_spin_splitting_meV": 4, "conduction_spin_splitting_coefficient_α_eV_Å": "under 0.05"}, "measured": ["Measured: band gap 3.1 eV (approximate)."], "ground_state": {"method": "r²SCAN", "program": "dft", "energy_above_hull_meV_per_atom": 0, "magnetic_order": "none"}, "notes_on_the_results": {"notes": ["Without the coupling, neither edge is a threefold level that lies clear of the other bands, so no split-off energy is given.", "Spins at the valence edge: the band's two branches lie 6.0 meV apart. The edge lies 0.152 Å⁻¹ from Γ, where time reversal makes them meet, and 9.1 meV higher than the band there. That is more than the splitting, so the edge has been moved by something else, and no linear coefficient describes it. Close to Γ the band's branches part by 2αk, with α of 0.06 eV Å along [1 0 0] and next to nothing across it, which doesn't count as the edge's.", "Spins at the conduction edge: the band's two branches lie 4.0 meV apart. The edge lies 0.051 Å⁻¹ from Γ, where time reversal makes them meet, and under 1 meV lower than the band there. Near Γ they have no splitting that is linear in k, or one with a coefficient under 0.05 eV Å. The fit gives about 0.040, which is too small to be resolved here."]}, "run_times": {"this_property": ["r²SCAN+SOC single point with band energies (36 atoms, 3×3×3 k-mesh, with a search for the band edges over many further k-points): 2.8 min on 16 vCPUs (AMD EPYC)."]}}